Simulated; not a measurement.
{"formula": "Y2Cu2O5", "space_group": "Pna2_1", "property": "magnetic ground state among collinear orders", "method": {"name": "r²SCAN", "program": "dft", "known_error": "On insulators without a U in our tests, it told rightly whether a magnet has a net moment or is an antiferromagnet in 124 of 135, missed measured ordered moments by 0.4 μB on average, and gave an order to 9 of 22 that really have none."}, "notes": ["The moments are spins alone, and a site's is that within a sphere whose radius is about 0.4 of its atom's shortest bond.", "A label such as Cu1 counts that element's sites, in the structure's order."], "caution": "Some of these results are doubtful; see the notes after them.", "structure": {"cell": {"a": 10.804, "b": 3.506, "c": 12.451}, "sites": [["Y", "4a", 0.0429, 0.2203, 0], ["Y", "4a", 0.2074, 0.2196, 0.328], ["Cu", "4a", 0.0116, 0.34, 0.7161], ["Cu", "4a", 0.2378, 0.1557, 0.6124], ["O", "4a", 0.075, 0.7265, 0.3545], ["O", "4a", 0.0725, 0.2776, 0.5666], ["O", "4a", 0.1248, 0.3466, 0.1641], ["O", "4a", 0.1753, 0.7233, 0.9742], ["O", "4a", 0.1768, 0.2165, 0.7624]], "relaxed_in": "r²SCAN", "starting_structure": "a measured one from the Crystallography Open Database"}, "values": {"magnetic_order": "antiferromagnetic", "kind_of_order_is_decided_in_this_method": true, "net_moment_μB_per_formula_unit": 0.0, "site_moments_μB": {"Cu1": [0.64, -0.64], "Cu2": [0.64, -0.64], "O1": [0.08, -0.08], "O2": [0.16, -0.16], "O3": [0.18, -0.18], "O4": [0.08, -0.08], "O5": [0.16, -0.16]}, "list_of_orders": [{"order": "the ground state's order (spins opposed in none of the Cu1–Cu2 pairs at 2.84 Å, none of the Cu1–Cu1 pairs at 3.51 Å, none at 5.44 Å and all of the Cu1–Cu2 pairs at 5.74 Å)", "energy_meV_per_magnetic_atom": -0.7}, {"order": "parallel spins", "energy_meV_per_magnetic_atom": 0}, {"order": "spins opposed in none of the Cu1–Cu2 pairs at 2.84 Å, all of the Cu1–Cu1 pairs at 3.51 Å, none at 5.44 Å and half of the Cu1–Cu2 pairs at 5.74 Å", "energy_meV_per_magnetic_atom": 1.1}, {"order": "spins opposed in all of the Cu1–Cu2 pairs at 2.84 Å, none of the Cu1–Cu1 pairs at 3.51 Å, all at 5.44 Å and all of the Cu1–Cu2 pairs at 5.74 Å", "energy_meV_per_magnetic_atom": 8.0}]}, "ground_state": {"method": "r²SCAN", "program": "dft", "energy_above_hull_meV_per_atom": 31}, "notes_on_the_results": {"notes": ["By their coarse meshes of k-points, the list's energies can be several meV off.", "Spins are parallel out to 5.44 Å, and opposed in all of the Cu1–Cu2 pairs at 5.74 Å and in all at 5.89 Å. The spins form (001) layers 1.3 to 4.9 Å apart, two up and two down.", "This is the lowest state found from 50 collinear starts. The list's distances and energies, per Cu, are from rougher runs with fewer k-points, on the structure relaxed from parallel spins. With the full k-points, and relaxed only where that promised a gain, this state lies 0.7 meV per Cu below parallel spins. Relaxing this order promised next to no gain, so its structure is the one to which the parallel start relaxed. The list leaves out further states, from +3.8 up.", "Without a U, the gap in r²SCAN of a compound with moments on an open d shell can be several times too narrow."]}}